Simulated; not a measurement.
{"formula": "Ga2AlN3", "space_group": "Imm2", "property": "quasiparticle band gap", "method": {"name": "G₀W₀ from r²SCAN, without phonons or spin–orbit coupling, but for the values that name the coupling", "program": "dft", "known_error": "In our tests on 44 semiconductors without heavy atoms, none an oxide, G₀W₀ from r²SCAN missed the measured band gap by 0.15 eV on average, and was more often too wide."}, "notes": ["For the gap with spin–orbit coupling, each band edge is moved as the coupling moves it in r²SCAN.", "Excitons absorb light below this gap: by some tens of meV in a covalent semiconductor, by up to several tenths of an eV in an oxide, and by 1 to 4 eV where molecular ions or separate groups, such as NO₂⁻ or VO₄³⁻, hold them.", "The DFT code gives the quasiparticle levels, and our own scripts extrapolate them in plane waves and k-points and interpolate them onto a denser mesh of k-points.", "Coordinates of k are in the reciprocal axes of the conventional cell."], "caution": "Some of these results are doubtful; see the notes after them.", "structure": {"cell": {"a": 3.151, "b": 9.453, "c": 4.451}, "sites": [["Ga", "4d", 0, 0.3341, 0], ["Al", "2a", 0, 0, 0.0011], ["N", "2b", 0, 0.5, 0.7377], ["N", "4d", 0, 0.1627, 0.7565]], "relaxed_in": "r²SCAN", "starting_structure": "a calculated one from the Alexandria database"}, "values": {"band_gap_eV": 4.19, "gap_type": "direct, or nearly so", "valence_top_at": "Γ", "conduction_bottom_at": "Γ", "least_direct_gap_eV": 4.19, "numerical_error_eV": 0.06, "quasiparticle_weight_at_valence_top": 0.79, "quasiparticle_weight_at_conduction_bottom": 0.82, "gap_between_the_same_states_in_r²SCAN_eV": 2.96, "gap_between_the_same_states_with_bare_exchange_eV": 10.7, "band_gap_with_spin_orbit_eV": 4.19, "least_direct_gap_with_spin_orbit_eV": 4.19}, "measured": ["Measured on AlGa2N3 (alloy, P63mc): band gap 4.09 eV (film, photoluminescence peak)."], "ground_state": {"method": "r²SCAN", "program": "dft", "energy_above_hull_meV_per_atom": 13, "band_gap_eV": 2.96, "magnetic_order": "none"}, "notes_on_the_results": {"notes": ["Other k-points, in another valley or along a flat band, lie so near an edge in energy that whether the gap is direct is too close to tell. Taken at face value, the valence band is 0.05 eV lower at a point near k = (0, 0.5, 0) than at Γ.", "On 144 k-points, with the screening and the empty bands cut off at 100 eV, G₀W₀'s gap is an unconverged 4.00 eV. Extrapolating the mesh, from 72 and 144 points, changes that by 0.00 eV. Extrapolating the basis, by runs with harder PAW files and cutoffs of up to 400 eV on a coarser mesh, and by a remainder that is fitted to higher cutoffs in small cells, changes it by +0.20 eV. The numerical error is about ±0.06 eV, mostly from the basis.", "Spin–orbit coupling changes r²SCAN's gap by under 0.02 eV."]}, "run_times": {"this_property": ["G₀W₀@r²SCAN quasiparticle energies with their ground state, 5 runs (6 atoms): from 6 s (12 k-points, 173 bands, 100 eV screening cutoff) to 32 s (12 k-points, 665 bands, 260 eV screening cutoff) on 4 vCPUs (AMD EPYC), summing to 93 s.", "G₀W₀@r²SCAN quasiparticle energies with their ground state (6 atoms, 12 k-points, 1,238 bands, 400 eV screening cutoff): 2.5 min on 16 vCPUs (Intel Xeon).", "r²SCAN single point with band energies (6 atoms, 135 k-points, bands at 33 k-points): 7 s on 4 vCPUs (Intel Xeon Platinum 8375C).", "r²SCAN+SOC single point with band energies (6 atoms, 135 k-points, with a search for the band edges over many further k-points): 8 s on 16 vCPUs (AMD EPYC).", "Together these used 50 vCPU-minutes."]}}